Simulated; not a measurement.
{"formula": "CoSnF4", "space_group": "C2", "property": "relaxed structure and formation energy", "method": {"name": "r²SCAN+U (U = 2.3 eV on Co)", "program": "dft", "known_error": "On oxides and halides with a U in our tests, it missed measured formation enthalpies by 0.03 eV per atom and volumes by 1% on average. Its competing phases and elements may have used any of our builds. Put on one zero, their energies agreed within 0.13 meV per atom in nine of ten, but about one magnetic run in fifty ended in another state."}, "notes": ["DFT took every step of the relaxation. No distortion of lower symmetry was looked for, except any that an order of spins or orbitals brings, so the crystal may be unstable against one.", "The values with spin–orbit coupling rest on a further run, with no atom moved and the spins started along c. All the others leave it out.", "The hull is built from a list of measured and predicted phases of these elements, in the same method. Most of those were relaxed by a learned potential and then loosely by DFT, which in a few left the potential's cell as it was.", "The energies of the metals with a U, and of O₂, F₂ and Cl₂, each have a shift that is fitted to measured formation enthalpies.", "In our tests on fluorides of Cr and Co, the method favoured the metal's higher valence by about 0.2 eV per metal atom, which bears on the energy above the hull.", "A label such as Co1 counts that element's sites, in the structure's order.", "The formation energy is relative to Co's fitted energy, grey Sn and F₂'s fitted energy.", "Our list of phases has no other structure of this formula, so none was compared.", "In our tests on five chlorides and bromides, the gap in r²SCAN with a U was up to 1.5 eV too narrow. We have tested no fluoride, whose gap may be several eV too narrow.", "r²SCAN+U can choose the wrong magnetic order, or give one to a crystal that really has none."], "caution": "Some of these results are doubtful; see the notes after them.", "values": {"formation_energy_eV_per_atom": -2.344, "energy_above_hull_meV_per_atom": 48, "band_gap_eV": 3.51, "gap_is_direct": false, "least_direct_gap_eV": 3.6, "density_g_per_cm3": 4.81, "volume_Å3_per_atom": 14.6, "magnetic_order": "ferrimagnetic", "kind_of_order_is_decided_in_this_method": true, "net_moment_μB_per_formula_unit": 0.0, "formation_energy_with_spin_orbit_eV_per_atom": -2.338, "band_gap_with_spin_orbit_eV": 3.49, "dimensions_of_bonding": 2, "is_polar": true, "nearest_neighbours_Å": {"Co–F": 1.97, "Sn–F": 2.09}, "neighbours": {"Co1 and Co2": "6 F at 1.97 to 2.13 Å [CoF₆ octahedron, angles 75 to 107°]", "Sn": "5 F (3 at 2.09 to 2.23 and 2 at 2.59 to 2.84 Å) [1 more F at 3.00 Å]", "F1": "2 Co at 2.06 and 2.07 Å and 1 Sn at 2.23 Å", "F2": "2 Co at 1.97 and 1.98 Å (130° apart)", "F3 and F4": "1 Co at 2.07 to 2.13 Å and 2 Sn (1 at 2.09 to 2.12 and 1 at 2.59 to 2.84 Å)"}, "shortest_distances_of_other_pairs_Å": {"Co–Sn": 3.41, "Co–Co": 3.59, "Sn–Sn": 3.77}, "lowest_mixture_of_other_formulas": [{"formula": "CoF2", "space_group": "P4_2/mnm", "share_of_atoms": 0.5, "formation_energy_eV_per_atom": -2.363, "structure_is_from": "the Materials Project"}, {"formula": "SnF2", "space_group": "Pbcn", "share_of_atoms": 0.5, "formation_energy_eV_per_atom": -2.42, "structure_is_from": "our own calculations"}], "energy_above_that_mixture_meV_per_atom": 48}, "structure": {"cell": {"a": 13.467, "b": 5.591, "c": 4.905, "beta": 108.38}, "sites": [["Co", "2a", 0, 0, 0], ["Co", "2b", 0, 0.4687, 0.5], ["Sn", "4c", 0.2103, 0.6268, 0.2298], ["F", "4c", 0.0582, 0.7259, 0.2908], ["F", "4c", 0.0651, 0.2404, 0.2975], ["F", "4c", 0.1402, 0.4608, 0.8345], ["F", "4c", 0.1533, 0.9355, 0.9776]], "relaxed_in": "r²SCAN+U (U = 2.3 eV on Co)", "before_relaxation": {"source": "a calculated one from the Alexandria database", "space_group": "C2", "cell": {"a": 13.48, "b": 5.699, "c": 4.931, "beta": 108.78}, "sites": [["Co", "2a", 0, 0, 0], ["Co", "2b", 0, 0.4721, 0.5], ["Sn", "4c", 0.22, 0.6468, 0.2316], ["F", "4c", 0.0603, 0.7268, 0.2925], ["F", "4c", 0.0652, 0.236, 0.3052], ["F", "4c", 0.1456, 0.4627, 0.8334], ["F", "4c", 0.1508, 0.9449, 0.9592]]}}, "notes_on_the_results": {"notes": ["Through its 6 F, Co1 shares edges with 2 Sn, and corners with 4 Co (Co–F–Co 130 to 138°) and 2 Sn. Through its 6 F, Co2 shares corners with 4 Co (Co–F–Co 130 to 138°) and 6 Sn. Through its 5 F, Sn shares edges with 1 Co and 2 Sn, and corners with 4 Co.", "The strongest bonds, judged by their lengths, form layers, and the shortest contact between those is Sn–F at 2.59 Å.", "Started from a learned potential's guess instead, DFT relaxes the crystal into another form, which isn't clearly lower.", "The SnF₂ in the mixture lies 4 meV per atom below a measured form, which is in space group C2/c (COD 1523455).", "Its opposed Co moments are equal, as in an antiferromagnet, and it counts as ferrimagnetic only because no symmetry relates their sites.", "Occupations of the d shells' natural orbitals, out of 1 for each spin, with U = 2.3 eV on Co: Co1, majority 1.00 × 3, 0.99 × 2 and minority 1.00 × 2, 0.10, 0.07, 0.03; Co2, majority 1.00 × 3, 0.99 × 2 and minority 1.00 × 2, 0.09, 0.08, 0.03.", "The electrons with a U may settle in several states, and this is the lowest that a search found in this cell.", "The band gap runs from the top of the valence bands at Γ in the spin of the positive moments to the bottom of the conduction bands at a point near k = (0.05, 0.33, −0.5) in the other. The least direct gap within one spin lies at a point near k = (0.64, 0.35, −0.49). Here k is in the reciprocal axes of the conventional cell."]}, "run_times": {"relaxation_and_ground_state": ["The learned potential PET-OMat, first guess at the structure, which DFT may not use (12 atoms): 10 s on 4 vCPUs (AMD EPYC).", "r²SCAN+U single point, 29 runs: from 10 s (12 atoms, 32 k-points, light settings) to 47 s (12 atoms, 48 k-points, spin-polarised, light settings) on 4 vCPUs (AMD EPYC), summing to 12 min.", "r²SCAN+U single point, 22 runs (spin-polarised): from 10 s (24 atoms, 24 k-points, light settings) to 90 s (24 atoms, 140 k-points) on 16 vCPUs (AMD EPYC), summing to 9.3 min.", "r²SCAN+U search for the lowest filling of the orbitals, 5 runs (12 atoms, spin-polarised, light settings): from 17 s to 4.4 min (both of those: 16 k-points) on 4 vCPUs (AMD EPYC), summing to 11 min.", "r²SCAN+U relaxation, 9 runs (spin-polarised): from 16 s (12 atoms, 32 k-points, 6 steps) to 77 s (12 atoms, 48 k-points, 16 steps) on 16 vCPUs (AMD EPYC), summing to 4.4 min.", "r²SCAN+U single point with band energies, 3 runs (12 atoms, 240 k-points, spin-polarised): from 23 s (bands at 47 k-points) to 50 s (bands at 116 k-points) on 16 vCPUs (AMD EPYC), summing to 98 s.", "r²SCAN+U single point with band energies (12 atoms, 32 k-points, bands at 17 k-points, spin-polarised): 19 s on 4 vCPUs (AMD EPYC).", "r²SCAN+U+SOC single point with band energies (12 atoms, 32 k-points, bands at 17 k-points): 19 s on 16 vCPUs (AMD EPYC).", "Together these used 5.8 vCPU-hours."]}}